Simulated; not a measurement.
{"formula": "Ir4Si5", "space_group": "P2_1/m", "property": "vacancy", "of": {"defect": "Ir vacancy", "site": ["Ir", "2e", 0.2995, 0.25, 0.5008], "charge": 0}, "method": {"name": "r²SCAN supercell, relaxed in a fixed cell", "program": "dft", "known_error": "In 25 pure metals the vacancy's energy was 0.3 eV from the measured one on average and up to 1.1 eV off; no alloy or metallic compound was checked, and of magnetic compounds only two oxides, whose O vacancies were 0.3 and 0.9 eV too high."}, "notes": ["It is in a supercell of 72 atoms that repeats every 9.3 Å.", "In the compound the chemical potential of Ir is at most its element's, and wherever it is lower, the vacancy costs less by as much.", "An element's sites are numbered in the order in which the structure lists them.", "The values leave out spin–orbit coupling."], "caution": "The crystal's structure or ground state is in some doubt; see the notes after the results.", "values": {"formation_energy_with_its_atom_put_in_its_element_eV": 2.35, "the_same_with_no_atom_moved_eV": 2.88, "element_as": "fcc Ir (space group Fm-3m)", "change_of_net_moment_muB": 0.0}, "structure": {"cell": {"a": 5.912, "b": 3.622, "c": 12.376, "beta": 100.15}, "sites": [["Ir", "2e", 0.1043, 0.25, 0.2733], ["Ir", "2e", 0.2178, 0.25, 0.0489], ["Ir", "2e", 0.2948, 0.25, 0.7305], ["Ir", "2e", 0.2995, 0.25, 0.5008], ["Si", "2e", 0.0298, 0.25, 0.8583], ["Si", "2e", 0.4677, 0.25, 0.2246], ["Si", "2e", 0.4944, 0.25, 0.922], ["Si", "2e", 0.6438, 0.25, 0.6372], ["Si", "2e", 0.8917, 0.25, 0.4256]], "relaxed_in": "r²SCAN", "starting_structure": "a calculated one from the Materials Project"}, "ground_state": {"method": "r²SCAN", "program": "dft", "energy_above_hull_meV_per_atom": 0, "magnetic_order": "none"}, "notes_on_the_results": {"notes": ["Of the sites that DFT relaxed, the cheapest is Ir4.", "Relaxing moves the nearest atoms: 6 Si by between 0.15 Å inwards and 0.06 Å outwards; 2 Ir by 0.10 Å inwards on average.", "A learned potential (PET-OMat) gave DFT its first guesses, and found no other low minimum by pushing the atoms around this vacancy. Also relaxed: Ir1, 0.55 eV higher (its largest move is Si's 0.22 Å); Ir2, 1.04 eV higher (its largest move is Ir's 0.25 Å); Ir3, 1.16 eV higher (its largest move is Si's 0.18 Å).", "The remaining notes are on the crystal's structure and ground state.", "Learned potentials relaxed some other structures of this formula and put them higher, and DFT didn't calculate them, so one may still be lower."]}, "run_times": {"this_property": ["The learned potential PET-OMat, relaxations of a supercell with a vacancy (71 atoms, 4 defect positions): 72 s on 16 vCPUs (AMD EPYC).", "r²SCAN relaxation in a fixed cell, 5 runs (18 k-points): from 3.3 min (71 atoms, 5 steps) to 8.4 min (71 atoms, 6 steps) on 16 vCPUs, summing to 29 min.", "r²SCAN single point, 14 runs: from 13 s (18 atoms, 576 k-points) to 6.7 min (71 atoms, 144 k-points) on 16 vCPUs, summing to 34 min.", "r²SCAN single point (18 atoms, 72 k-points): 9 s on 4 vCPUs (AMD EPYC).", "Together these used 17 vCPU-hours.", "Its runs, timed or not, include those on the perfect crystal, but not any shared ones behind its element's energy."]}}